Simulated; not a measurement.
{"formula": "Nb3Se3S", "space_group": "P6_3/m", "property": "band gap", "method": {"name": "HSE06, without phonons or spin–orbit coupling", "program": "dft", "known_error": "In our tests HSE06 closed several narrow gaps, of up to 0.3 eV, and an optical one of 0.75 eV. A zero can also be false where the real crystal has a lower symmetry."}, "notes": ["The calculation keeps the crystal's symmetry, so it could miss a gap that needs orbitals or charges to order, or atoms to pair."], "values": {"band_gap_eV": 0.0}, "structure": {"cell": {"a": 9.945, "c": 3.422}, "sites": [["Nb", "6h", 0.4925, 0.1138, 0.25], ["Se", "6h", 0.3362, 0.2805, 0.25], ["S", "2c", "1/3", "2/3", 0.25]], "relaxed_in": "r²SCAN", "starting_structure": "a calculated one, made by putting other elements into a structure from the Materials Project or the Crystallography Open Database and relaxing it with the learned potential PET-OMat"}, "ground_state": {"method": "r²SCAN", "program": "dft", "energy_above_hull_meV_per_atom": 0, "band_gap_eV": 0.0, "magnetic_order": "none"}, "run_times": {"this_property": ["HSE06 single point with band energies (14 atoms, 72 k-points, bands at 5 k-points): 68 s on 16 vCPUs (AMD EPYC).", "HSE06 single point (14 atoms, 72 k-points): 32 s on 16 vCPUs (AMD EPYC).", "Together these used 27 vCPU-minutes."]}}